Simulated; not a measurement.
{"formula": "SrIrIO6", "space_group": "P312", "property": "spin–orbit splittings at the band edges", "method": {"name": "r²SCAN with spin–orbit coupling", "program": "dft", "known_error": "In our tests on 11 semiconductors with no atom heavier than tellurium, r²SCAN's split-off energies were typically 5% under the measured ones (in Carrier and Wei, arXiv:cond-mat/0403409), while its gaps are usually too narrow, and its spin splittings have had only one test against measurement (Sakano et al., arXiv:1205.3005)."}, "notes": ["The bands, and so the gap, were made self-consistent with spin–orbit coupling, with no atom moved.", "Coordinates of k are in the reciprocal axes of the conventional cell.", "The remaining notes are on the crystal's structure and ground state.", "In our tests on compounds of Rh, Ir, Pd, Pt or Au with oxygen or a halogen, the gap in r²SCAN was typically 30 to 50% narrower than HSE06's, which may itself be too wide.", "With spin–orbit coupling a gap in r²SCAN is usually too narrow, so it needn't be nearer the real one than the gap without."], "caution": "Some of these results are doubtful; see the notes after them.", "values": {"r²SCAN_gap_without_the_coupling_eV": 1.33, "r²SCAN_gap_with_the_coupling_eV": 1.09, "valence_top_at": "near k = (0.67, −0.33, 0.33)", "conduction_bottom_at": "near k = (0.04, 0, 0)", "valence_spin_splitting_meV": 660, "conduction_spin_splitting_meV": 29, "conduction_spin_splitting_coefficient_α_eV_Å": 0.25}, "structure": {"cell": {"a": 5.273, "c": 5.343}, "sites": [["Sr", "1a", 0, 0, 0], ["Ir", "1d", "1/3", "2/3", 0.5], ["I", "1f", "2/3", "1/3", 0.5], ["O", "6l", 0.3724, 0.011, 0.6993]], "relaxed_in": "r²SCAN", "starting_structure": "a calculated one from the Alexandria database"}, "ground_state": {"method": "r²SCAN", "program": "dft", "energy_above_hull_meV_per_atom": 65, "magnetic_order": "none"}, "notes_on_the_results": {"notes": ["r²SCAN's gap with the coupling, 1.09 eV, is well under HSE06's with spin–orbit coupling, 1.92, which can make the spin splittings many times too large.", "Without the coupling, neither edge is a threefold level that lies clear of the other bands, so no split-off energy is given.", "Spins at the valence edge: the next level's spin isn't opposed to the edge's. The edge and the nearest level with an opposed spin lie 663 meV apart, with their spins along [0 0 1]. The edge is a valley away from the k-points at which time reversal makes them meet, so it has no linear coefficient. Of such points the band comes nearest to the edge at M, 135 meV lower, near which its branches part by 2αk, with α of 0.70 eV Å along [0 1 0], 0.37 along [2 1 0], and next to nothing at right angles to both.", "Spins at the conduction edge: the band's two branches lie 29 meV apart. The edge lies 0.057 Å⁻¹ from Γ, where time reversal makes them meet, and 6.7 meV lower than the band there. Near Γ they part by 2αk, with a linear coefficient α of 0.25 eV Å across [0 0 1] and next to nothing along it. The spins point towards the point or away from it, in a radial pattern. Their component along any one axis makes up at most 50% of their squared length, with each direction of k weighted by its splitting squared. Rashba's pattern makes up 0% of the spins' squared length, with the same weights."]}, "run_times": {"this_property": ["r²SCAN+SOC single point with band energies (9 atoms, 81 k-points, with a search for the band edges over many further k-points): 19 s on 16 vCPUs (Intel Xeon)."]}}